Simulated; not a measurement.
{"material": "amorphous Ge₂₃Te₇₇", "nominal_atomic_percent": {"Ge": 23.0, "Te": 77.0}, "how_its_cells_were_made": "A learned potential (a NEP) cooled 6 melts of about 100 atoms (starting temperature 1200 K) at 0.7 K/ps, under 0.3 GPa, and another, PET-MAD, annealed them. VASP, in r²SCAN+rVV10 without spin, then relaxed each glass's atoms and volume at 0 K. The melts were cooled under a load, which was chosen to bring six trial glasses near their measured densities. So fast a quench leaves more disorder than a real glass has, and the composition may really crystallise or unmix.", "cell": "Number 3 of 6. One cell's values scatter about the glass's.", "atoms_in_the_cell": {"Ge": 23, "Te": 77}, "structure": {"method": "A learned potential's quench, last relaxed in r²SCAN+rVV10 by our DFT code.", "cubic_cell_side_angstrom": 15.114, "positions_angstrom": {"Ge": [[5.61, 11.51, 2.8], [2.34, 5.64, 13.27], [5.19, 12.47, 14.43], [7.34, 7.57, 2.35], [9.43, 3.81, 0.08], [12.99, 9.58, 5.67], [13.34, 7.07, 2.16], [2.59, 12.14, 1.73], [11.69, 9.67, 12.23], [3.71, 6.26, 3.88], [0.54, 13.48, 8.17], [5.27, 0.28, 5.98], [5.12, 3.72, 1.51], [8.41, 12.12, 12.72], [1.85, 13.61, 12.64], [6.18, 8.42, 12.85], [13.66, 6.33, 13.61], [8.69, 11.56, 1.27], [6.07, 3.48, 3.78], [6.39, 4.1, 12.75], [6.61, 6.27, 14.02], [11.79, 9.73, 1.44], [3.91, 6.5, 9.82]], "Te": [[4.28, 14.75, 13.08], [10.98, 2.05, 2.64], [12.14, 7.22, 6.53], [4.52, 4.39, 5.67], [12.44, 4.4, 9.86], [14.4, 1.34, 5.11], [8.28, 4.77, 3.34], [2.75, 0.6, 5.45], [6.47, 1.89, 7.68], [6.86, 1.02, 4.03], [13.58, 14.96, 11.49], [0.0, 8.19, 14.82], [9.48, 9.91, 13.64], [1.47, 5.93, 0.64], [6.29, 9.86, 0.85], [14.25, 2.85, 8.47], [10.35, 0.13, 6.09], [6.85, 2.55, 15.06], [12.58, 4.77, 0.35], [14.98, 5.41, 3.51], [13.18, 14.35, 8.66], [13.6, 1.18, 2.5], [12.28, 13.13, 14.37], [13.31, 8.18, 9.08], [0.7, 14.9, 14.86], [2.84, 2.68, 2.26], [2.69, 4.19, 9.53], [0.58, 12.41, 5.74], [9.83, 9.06, 3.29], [3.7, 3.45, 13.02], [7.71, 13.0, 8.27], [1.4, 7.17, 4.97], [4.64, 13.8, 1.88], [9.94, 13.02, 10.84], [12.97, 13.74, 5.63], [11.18, 11.42, 6.01], [3.33, 10.61, 3.78], [14.85, 10.04, 7.43], [6.01, 11.35, 11.9], [2.84, 8.14, 8.07], [11.37, 12.39, 1.82], [9.96, 3.6, 8.87], [7.91, 12.05, 3.87], [11.58, 7.06, 12.24], [11.48, 2.59, 5.62], [8.94, 6.55, 0.03], [10.99, 0.97, 14.97], [3.57, 7.83, 12.11], [13.98, 9.59, 3.2], [6.8, 6.79, 6.59], [9.32, 3.8, 12.46], [7.4, 10.22, 9.06], [1.03, 0.86, 11.52], [8.74, 8.73, 7.1], [11.17, 6.64, 3.74], [2.1, 0.49, 8.14], [7.72, 7.6, 10.79], [12.96, 2.5, 13.67], [3.63, 10.64, 9.0], [11.58, 10.38, 9.74], [6.3, 5.37, 9.97], [5.25, 1.86, 10.11], [0.37, 13.44, 2.13], [2.75, 10.96, 14.55], [5.02, 6.32, 1.03], [5.54, 12.88, 6.47], [7.96, 13.7, 14.79], [9.86, 0.88, 9.29], [5.46, 8.23, 4.61], [9.16, 4.25, 5.96], [0.82, 4.83, 7.5], [13.69, 10.8, 13.48], [5.62, 14.03, 10.65], [1.34, 11.77, 10.1], [9.36, 1.04, 12.12], [1.01, 2.66, 0.24], [0.14, 5.13, 11.9]]}}, "density": {"method": "The volume that VASP's r²SCAN+rVV10 gave after the learned potential's quench.", "known_error": "It was about 4% under the measured density in 32 chalcogenide glasses and films.", "g_per_cm3": 5.53}, "thermal_conductivity": {"method": "Calculated by the harmonic theory of Allen and Feldman, in r²SCAN+rVV10 without spin, by our plane-wave PAW DFT code. That relaxed the cell's atoms again at its volume, to 0.003 eV/Å, and found its force constants by perturbation theory, at 300 eV and Γ. They were interpolated to 4×4×4 wavevectors. The long-ranged forces of the Born charges are left out in this cell, where the filled and empty levels at that k-point, which may be a defect's, lie within 0.5 eV, and the levels there are smeared by 0.05 eV. A mode's diffusivity sums its couplings to the others by the heat flux, and we gave that sum's delta function a Gaussian's standard deviation of 0.27 meV, which is four spacings of the lower half of the modes. The modes have Bose–Einstein statistics, and the structure is frozen at every temperature. Anharmonicity, the long free paths of sound waves, any electrons' heat and a film's interfaces are left out.", "known_error": "It usually reads low, and it failed its check on changes. For about 35 chalcogenide glasses and films at room temperature, it gave a median of about 0.75 of the measured value, and 0.6 to 1.15 for eight in ten. Most bulk selenides read about 0.7, as did Ge₂Sb₂Te₅, the best-measured film, while one laboratory's films and two Te-rich glasses mostly read high. It followed the changes among bulk Ge–Ga–Se glasses, but among like tellurides it did worse than assuming none. Other temperatures are unchecked, and many such glasses soften or crystallise below 600 K.", "at_300_k_w_per_m_k": 0.133, "along_x_y_and_z_at_300_k_w_per_m_k": [0.128, 0.128, 0.143], "by_temperature_w_per_m_k": {"100 K": 0.126, "150 K": 0.13, "200 K": 0.132, "250 K": 0.133, "300 K": 0.133, "400 K": 0.133, "500 K": 0.134, "600 K": 0.134}, "notes_on_the_results": {"cautions": ["It had an imaginary mode of 1.8 cm⁻¹ at Γ, and was pushed along that and relaxed again."]}}, "run_times": ["r²SCAN+rVV10 relaxation, perturbation theory and Allen–Feldman sums in our DFT code (100 atoms): 6,496 s on 16 vCPUs (AMD EPYC)."]}